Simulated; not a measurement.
{"formula": "BiMg2FeO6", "space_group": "R3", "property": "surface energy and band edges", "of": {"face": "(1 0 -1 1)", "terminations": ["O, with Fe at 0.40 Å beneath it as cut", "O, with Mg at 0.43 Å, O at 0.84 Å and Bi at 1.33 Å beneath it as cut"]}, "method": {"name": "r²SCAN+U (U = 2.5 eV on Fe) on a slab", "program": "dft"}, "notes": ["The cut breaks 11.6 Mg–O (2.03 to 2.17 Å), 7.8 Fe–O (1.97 to 2.13 Å) and 3.9 Bi–O (2.17 Å) bonds per nm², for the two new faces together.", "The slab's two sides differ, so its energy and stress are their means, and any pair of numbers is in the order of the terminations.", "With a U, the d or f electrons at a face may have several states, and no other was sought.", "The slab is bare and stoichiometric. A learned potential (PET-OMat) chose its cut.", "The values leave out spin–orbit coupling.", "The remaining notes are on the crystal's structure and ground state.", "In our tests on oxides, the gap in r²SCAN with a U missed measured ones by 0.5 eV on average, and was about as often too wide as too narrow.", "r²SCAN+U can choose the wrong magnetic order, or give one to a crystal that really has none."], "caution": "Some of these results are doubtful; see the notes after them.", "values": {"mean_surface_energy_J_per_m2": null, "ionisation_energy_eV": null, "electron_affinity_eV": null}, "structure": {"cell": {"a": 5.235, "c": 14.054}, "sites": [["Bi", "3a", 0, 0, 0], ["Mg", "3a", 0, 0, 0.2082], ["Mg", "3a", 0, 0, 0.7088], ["Fe", "3a", 0, 0, 0.4973], ["O", "9b", 0.0091, 0.6986, 0.1042], ["O", "9b", 0.0391, 0.3707, 0.2687]], "relaxed_in": "r²SCAN+U (U = 2.5 eV on Fe)", "starting_structure": "a calculated one from the Alexandria database", "slab": {"atoms": 100, "thickness_A": 21.6, "surface_cell": {"a": 5.58, "b": 9.27, "gamma": 85.9}}}, "ground_state": {"method": "r²SCAN+U", "program": "dft", "energy_above_hull_meV_per_atom": 21, "magnetic_order": "antiferromagnetic"}, "notes_on_the_results": {"notes": ["As cut, the slab has an electric field inside, from a polar cut or from charge that passes between its sides, and it wasn't relaxed. Another termination of this face needn't have one. Such a field tilts a slab's levels, and makes its energy depend on its thickness. So its figures are unreliable, and none is given as a value."], "on_the_method": {"known_error": "None applies, since it gives no value."}}, "run_times": {"this_property": ["The learned potential PET-OMat, first guess at the structure, which DFT may not use (20 atoms): 10 s on 4 vCPUs (AMD EPYC).", "The learned potential PET-OMat, screening and relaxations of candidate slabs, 6 runs: from 67 s (at most 96 atoms, 1 face) to 6.5 min (at most 200 atoms, 6 faces) on 16 vCPUs, summing to 17 min.", "r²SCAN+U single point, 34 runs (spin-polarised): from 13 s (20 atoms, 66 k-points) to 87 min (100 atoms, 66 k-points, cell with vacuum) on 16 vCPUs, summing to 5.0 h.", "r²SCAN+U single point, 2 runs (160 atoms, 30 k-points, spin-polarised, cell with vacuum): 10 min each on 32 vCPUs (Intel Xeon).", "r²SCAN+U relaxation in a fixed cell, 5 runs (spin-polarised, cell with vacuum): from 86 s (40 atoms, 12 k-points, 6 steps) to 6.5 min (60 atoms, 49 k-points, 6 steps) on 16 vCPUs (Intel Xeon), summing to 20 min.", "r²SCAN+U relaxation in a fixed cell (160 atoms, 16 k-points, spin-polarised, cell with vacuum, 7 steps): 7.5 min on 32 vCPUs (Intel Xeon).", "r²SCAN+U single point with band energies (60 atoms, 110 k-points, bands at 38 k-points, spin-polarised, cell with vacuum): 8.0 min on 16 vCPUs (Intel Xeon).", "r²SCAN+U single point with band energies (20 atoms, 32 k-points, bands at 1 k-point, spin-polarised): 56 s on 4 vCPUs (Intel Xeon).", "r²SCAN+U single point with band energies (160 atoms, 30 k-points, bands at 14 k-points, spin-polarised, cell with vacuum): 12 min on 32 vCPUs (Intel Xeon).", "HSE06 single point with band energies (20 atoms, 32 k-points, bands at 1 k-point, spin-polarised): 58 s on 16 vCPUs (AMD EPYC).", "HSE06 single point, 2 runs (spin-polarised, cell with vacuum): 2.6 min (40 atoms, 16 k-points) and 26 min (100 atoms, 6 k-points) on 16 vCPUs.", "Together these used 121 vCPU-hours.", "These runs were for 9 cuts of its faces together."]}}